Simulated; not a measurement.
{"formula": "PbSe3", "space_group": "P2_1/m", "property": "spin–orbit splittings at the band edges", "method": {"name": "r²SCAN with spin–orbit coupling", "program": "dft", "known_error": "In our tests on 11 semiconductors with no atom heavier than tellurium, r²SCAN's split-off energies were typically 5% under the measured ones (in Carrier and Wei, arXiv:cond-mat/0403409), while its gaps are usually too narrow, and its spin splittings have had only one test against measurement (Sakano et al., arXiv:1205.3005)."}, "notes": ["The bands, and so the gap, were made self-consistent with spin–orbit coupling, with no atom moved.", "The crystal has an inversion, which with time reversal keeps every level twofold, so no band's spins are split.", "Coordinates of k are in the reciprocal axes of the conventional cell.", "The remaining notes are on the crystal's structure and ground state.", "Without spin–orbit coupling, the gap in r²SCAN+rVV10 of a compound of Pb, Bi or Po can be far wider than the real one, as it is in PbTe and Bi₂Te₃."], "caution": "The crystal's structure or ground state is in some doubt; see the notes after the results.", "structure": {"cell": {"a": 6.066, "b": 4.195, "c": 9.632, "beta": 105.53}, "sites": [["Pb", "2e", 0.2191, 0.25, 0.4126], ["Se", "2e", 0.6929, 0.25, 0.3772], ["Se", "2e", 0.7371, 0.25, -0.0548], ["Se", "2e", 1.0277, 0.25, 0.8506]], "relaxed_in": "r²SCAN+rVV10", "starting_structure": "a calculated one from the Alexandria database"}, "values": {"r²SCAN_gap_without_the_coupling_eV": 0.31, "r²SCAN_gap_with_the_coupling_eV": 0.25, "valence_top_at": "near k = (0.42, 0.23, −0.03)", "conduction_bottom_at": "near k = (0.34, 0, −0.4)", "valence_spin_splitting_meV": 0, "valence_spin_splitting_coefficient_α_eV_Å": 0, "conduction_spin_splitting_meV": 0, "conduction_spin_splitting_coefficient_α_eV_Å": 0}, "ground_state": {"method": "r²SCAN+rVV10", "program": "dft", "energy_above_hull_meV_per_atom": 93, "magnetic_order": "none"}, "notes_on_the_results": {"notes": ["Without the coupling, neither edge is a threefold level that lies clear of the other bands, so no split-off energy is given.", "The remaining notes are on the crystal's structure and ground state.", "The crystal's relaxation moved far from the starting structure."]}, "run_times": {"this_property": ["r²SCAN single point, 2 runs (8 atoms): 11 s (36 k-points) and 12 s (168 k-points) on 4 vCPUs.", "r²SCAN single point with band energies (8 atoms, 100 k-points, bands at 178 k-points): 11 s on 16 vCPUs (AMD EPYC).", "r²SCAN single point with band energies, 4 runs (8 atoms, 100 k-points): from 10 s (bands at 25 k-points) to 17 s (bands at 72 k-points) on 4 vCPUs (AMD EPYC), summing to 51 s.", "r²SCAN+SOC single point with band energies (8 atoms, 72 k-points, with a search for the band edges over many further k-points): 15 s on 16 vCPUs (AMD EPYC).", "Together these used 12 vCPU-minutes."]}}